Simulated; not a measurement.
{"formula": "CsLi2P", "space_group": "Pmmn", "property": "effective masses", "method": {"name": "r²SCAN+rVV10 without spin–orbit coupling or phonons, as the bare bands' conductivity masses, averaged over each edge's carriers at 300 K", "program": "The DFT code and BoltzTraP2 26.3.1", "known_error": "In our tests against HSE06 with spin–orbit coupling, r²SCAN's mean masses were 8% off for the electrons of 12 semiconductors and 13% off for the holes of nine, which were mostly too light."}, "notes": ["A carrier's mass is the harmonic mean over directions.", "The distance to the next band is the least at one k-point, among the states within 0.1 eV of the edge.", "Values are capped at 50 mₑ. A heavier mass is only rough, and the interpolation's noise can make it far too light.", "The remaining notes are on the crystal's structure and ground state.", "The gap in r²SCAN+rVV10 is typically 20 to 30% too narrow, by our tests."], "structure": {"origin_choice": 2, "cell": {"a": 4.348, "b": 6.85, "c": 6.62}, "sites": [["Cs", "2a", 0.25, 0.25, 0.0905], ["Li", "4e", 0.25, 0.065, 0.5759], ["P", "2b", 0.25, 0.75, 0.3783]], "relaxed_in": "r²SCAN+rVV10", "starting_structure": "a calculated one, made by putting other elements into a structure from the Materials Project or the Crystallography Open Database and relaxing it with the learned potential PET-OMat"}, "values": {"electron_mass_mₑ": 0.35, "electron_masses_by_direction_mₑ": {"along b": 0.31, "along c": 0.33, "along a": 0.43}, "electron_density_of_states_mass_mₑ": 0.34, "effective_density_of_conduction_states_at_300_K_per_cm3": 4.9e+18, "conduction_bottom_at": "Γ", "distance_to_the_next_conduction_band_eV": 0.28, "hole_mass_mₑ": 0.7, "hole_masses_by_direction_mₑ": {"along a": 0.32, "along b": 0.89, "along c": "over 50"}, "hole_density_of_states_mass_mₑ": 1.7, "effective_density_of_valence_states_at_300_K_per_cm3": 5.6e+19, "valence_top_at": "Γ", "distance_to_the_next_valence_band_eV": 0.14}, "ground_state": {"method": "r²SCAN+rVV10", "program": "dft", "energy_above_hull_meV_per_atom": 0, "magnetic_order": "none"}, "notes_on_the_results": {"notes": ["Holes, whose edge lies at Γ: 0.32 mₑ along a, 0.89 along b and 58 along c, with a harmonic mean of 0.70. Their density-of-states mass, with all bands and valleys, is 1.71 mₑ. At the edge's own wavevector, the next band lies 0.54 eV lower. Among the states within 0.1 eV of the edge, that vertical distance falls to about 0.14 eV."]}, "run_times": {"this_property": ["r²SCAN+rVV10 single point with band energies (8 atoms, 48 k-points, bands at 60 k-points): 13 s on 4 vCPUs (Intel Xeon).", "r²SCAN+rVV10 single point with band energies, 5 runs (8 atoms, 48 k-points): from 4 s (bands at 254 k-points) to 8 s (bands at 320 k-points) on 16 vCPUs, summing to 31 s.", "BoltzTraP2, band interpolation and Boltzmann transport (8 atoms, 4 bands, 733 irreducible k-points): 27 s on 4 vCPUs (AMD EPYC).", "Together these used 11 vCPU-minutes."]}}